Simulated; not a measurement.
{"formula": "CsYCd2Br8", "space_group": "C2/m", "property": "band gap", "method": {"name": "HSE06, without phonons or spin–orbit coupling, but for the values that name the coupling", "program": "dft", "known_error": "In our tests on 31 oxides and halides of Zn, Cd, Ga, In, Ge, Sn or Sb, HSE06's gap was nearly always narrower than the measured one, by 0.55 eV on average."}, "structure": {"cell": {"a": 11.168, "b": 7.731, "c": 10.072, "beta": 101.6}, "sites": [["Cs", "2a", 0, 0, 0], ["Y", "2c", 0, 0, 0.5], ["Cd", "4i", 0.3871, 0, 0.7199], ["Br", "4i", 0.2445, 0, 0.479], ["Br", "4i", 0.3223, 0, 0.9449], ["Br", "8j", 0.0485, 0.247, 0.7066]], "relaxed_in": "r²SCAN+rVV10", "starting_structure": "a calculated one from the Alexandria database"}, "values": {"band_gap_eV": 3.96, "gap_type": "direct", "valence_top_at": "Γ", "conduction_bottom_at": "Γ", "least_direct_gap_eV": 3.96, "band_gap_with_spin_orbit_eV": 3.88}, "ground_state": {"method": "r²SCAN+rVV10", "program": "dft", "energy_above_hull_meV_per_atom": 84, "band_gap_eV": 3.23, "magnetic_order": "none"}, "notes_on_the_results": {"notes": ["The gap with spin–orbit coupling is HSE06's, less the 0.08 eV that the coupling takes from the gap in r²SCAN on this structure.", "The remaining notes are on the crystal's structure and ground state.", "The crystal's relaxation began in space group P-1 with 12 atoms in the primitive cell, and ended within 0.03 Å of the higher symmetry of space group C2/m."]}, "run_times": {"this_property": ["HSE06 single point with band energies (12 atoms, 12 k-points, bands at 6 k-points): 20 s on 16 vCPUs (Intel Xeon).", "r²SCAN single point (12 atoms, 24 k-points): 14 s on 4 vCPUs (Intel Xeon).", "r²SCAN single point (12 atoms, 100 k-points): 5 s on 16 vCPUs (AMD EPYC).", "r²SCAN single point with band energies (12 atoms, 24 k-points, bands at 107 k-points): 15 s on 16 vCPUs (Intel Xeon).", "r²SCAN single point with band energies (12 atoms, 24 k-points, bands at 22 k-points): 19 s on 4 vCPUs (Intel Xeon).", "r²SCAN+SOC single point with band energies (12 atoms, 24 k-points, with a search for the band edges over many further k-points): 17 s on 16 vCPUs (Intel Xeon).", "Together these used 17 vCPU-minutes.", "Of these, the runs added for a study of the band edges with spin–orbit coupling (methods run: r²SCAN, r²SCAN+SOC) used 12 vCPU-minutes.", "A calculation may also rest on runs that weren't added for it."]}}